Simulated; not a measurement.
{"formula": "FeNi4Cu2", "space_group": "C2/m", "property": "electric field gradients and quadrupole couplings", "method": {"name": "r²SCAN", "program": "our DFT code", "known_error": "In our tests on 74 crystals, none a known magnet or with a U, 83 quadrupole couplings lay typically 10% from the measured ones, but small ones can be far off, and in four salts with nearly degenerate d orbitals Fe's Mössbauer splittings were mostly 1.6 to 3 times too large."}, "notes": ["The gradients are for atoms at rest. Vzz is the tensor's principal value of largest size. A coupling is the size of eQVzz/h, for the isotope's tabulated quadrupole moment Q (Stone, IAEA, INDC(NDS)-0833, 2021). A site's number counts its element's sites in the structure's order.", "The gradients are those of the magnetic state, whose order, uneven filling of the orbitals or slight distortion can give a site a gradient or an asymmetry that the structure's symmetry forbids. Where it makes a site's atoms differ, the largest is given. An NQR line leaves out the hyperfine field of that order, which would split it.", "The remaining notes are on the crystal's structure and ground state.", "r²SCAN puts the magnetic metals Cr, Fe and Co too low in energy beside many of their compounds, so one that has been made can seem unstable, most of all where that element is among its competing phases.", "r²SCAN can give a metal moments that are too large, or that the real one lacks, and can choose the wrong order."], "caution": "Some of these results are doubtful; see the notes after them.", "values": {"sites": {"Fe": {"Vzz_1e21_V_per_m2": 1.28, "asymmetry": 0.25}, "Ni1": {"Vzz_1e21_V_per_m2": -2.13, "asymmetry": 0.37, "isotope": "61Ni", "quadrupole_coupling_size_MHz": 8.35, "highest_NQR_line_MHz": 4.27}, "Ni2": {"Vzz_1e21_V_per_m2": 1.26, "asymmetry": 0.79, "isotope": "61Ni", "quadrupole_coupling_size_MHz": 4.92, "highest_NQR_line_MHz": 2.7}, "Cu": {"Vzz_1e21_V_per_m2": -0.56, "asymmetry": 0.71, "Vzz_axis": "along b", "isotope": "63Cu", "quadrupole_coupling_size_MHz": 2.97, "highest_NQR_line_MHz": 1.6}}}, "structure": {"cell": {"a": 7.935, "b": 3.474, "c": 5.614, "beta": 98.01}, "sites": [["Fe", "2a", 0, 0, 0], ["Ni", "4i", 0.2855, 0, 0.8637], ["Ni", "4i", 0.4309, 0, 0.2852], ["Cu", "4i", 0.1448, 0, 0.4304]], "relaxed_in": "r²SCAN", "starting_structure": "a calculated one from the Alexandria database"}, "ground_state": {"method": "r²SCAN", "program": "our DFT code", "energy_above_hull_meV_per_atom": 82, "magnetic_order": "ferromagnetic"}, "notes_on_the_results": {"notes": ["By Löwdin's projections, Cu's d orbitals hold 9.75 electrons, and dxy + dx²−y² − (dxz + dyz)/2 − dz² is −0.01, with z along the axis of Vzz. These counts move charge from anions to cations, so they compare only between sites with like neighbours, and to about 0.03 electron. A positive imbalance makes Vzz more positive, but uneven p orbitals, which aren't counted, often outweigh it.", "The gradient at Ni1 and Ni2 is less sure than the known error says. In our repeats of gradients over 0.3 × 10²¹ V/m² that passed our other checks, our DFT code's and VASP's sizes differed by over a quarter at 17 of 48 sites of Ni and 12 of 44 of Ir, against 4% of all others.", "At Fe, Ni1 and Ni2, a coarser mesh of k-points may change the gradient by up to a quarter, or by 0.04 × 10²¹ V/m² where it is small."]}, "run_times": {"this_property": ["Our DFT code, r²SCAN single point with electric field gradients, 2 runs (7 atoms, spin-polarised): 1.9 min (2,592 k-points) and 4.2 min (5,400 k-points) on 16 vCPUs (AMD EPYC).", "Our DFT code, r²SCAN single point (7 atoms, 1,280 k-points, spin-polarised): 73 s on 16 vCPUs (AMD EPYC).", "Together these used 1.9 vCPU-hours."]}}